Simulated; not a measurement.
{"formula": "ZrMoO5", "space_group": "C2/c", "property": "orbital make-up of the electronic states", "method": {"name": "r²SCAN, with Löwdin's projections of the states", "program": "our DFT code", "known_error": "In our tests on 61 crystals, our DFT code and VASP agreed within 0.05 eV on a centre and 1 point on a share nine times in ten, but another choice of orbitals often changes a share by 10 to 60% of itself, and typically moves a centre by 0.1 eV, or by 0.3 for an early metal's d and 0.7 for a metal's p."}, "notes": ["Our DFT code projects the states on free atoms' orbitals, made orthogonal by Löwdin's method, and our own script averages over energy, so counts and shares are approximate.", "A shell's centre is the mean energy of the middle 80% of its filled states, over all its element's atoms, and its marks are the means around their 10% and 90% points. Its count includes its share of the bonds, so a formally empty shell has one too.", "What a shell has below the lowest energy that is counted, as in the 2s bands of N, O and F, is left out, so its count can be short.", "Energies are from the valence-band top, and states are counted down to −12 eV. A shell may have gaps between its marks, so its centre is a mean and needn't be a level. Weight in a distant band can pull a mark far out, and the centre too.", "The shares of the highest filled and the lowest empty state are means over any states that are degenerate with them. Those within 0.3 eV can differ, since a flatter band nearby can outweigh that state.", "The rest of the states lies in shells that aren't named, such as most elements' outer s, or in no orbital, as between the atoms. Most metals' empty p shells aren't projected on, so their neighbours' counts and shares take in part of that weight.", "The remaining notes are on the crystal's structure and ground state.", "The gap in r²SCAN is typically 20 to 30% too narrow, by our tests."], "values": {"filled_shells": {"Zr 4d": {"electrons_per_atom": 1.7, "centre_eV": -3.21, "lower_mark_eV": -5.7, "upper_mark_eV": -0.9}, "Mo 4d": {"electrons_per_atom": 3.4, "centre_eV": -5.08, "lower_mark_eV": -5.8, "upper_mark_eV": -4.2}, "O 2p": {"electrons_per_atom": 4.8, "centre_eV": -2.99, "lower_mark_eV": -5.3, "upper_mark_eV": -0.8}}, "shares_within_0.3_eV_of_the_valence_band_top_percent": {"O 2p": 92, "Zr 4d": 1, "the rest": 6}, "shares_within_0.3_eV_of_the_conduction_band_bottom_percent": {"Mo 4d": 49, "Zr 4d": 24, "O 2p": 24, "the rest": 3}, "shares_of_the_highest_filled_state_percent": {"O 2p": 94, "the rest": 6}, "shares_of_the_lowest_empty_state_percent": {"Mo 4d": 50, "Zr 4d": 31, "O 2p": 18, "the rest": 1}}, "structure": {"cell": {"a": 8.261, "b": 8.178, "c": 7.812, "beta": 119.01}, "sites": [["Zr", "4a", 0, 0, 0], ["Mo", "4e", 0, 0.385, 0.25], ["O", "4e", 0, 0.9515, 0.25], ["O", "8f", -0.0128, 0.2568, 0.062], ["O", "8f", 0.2016, 0.5059, 0.3435]], "relaxed_in": "r²SCAN", "starting_structure": "a calculated one from the Alexandria database"}, "ground_state": {"method": "r²SCAN", "program": "our DFT code", "energy_above_hull_meV_per_atom": 88, "magnetic_order": "none"}, "run_times": {"this_property": ["Our DFT code, r²SCAN single point with density of states (14 atoms, 100 k-points, 800-point k-mesh for the density of states): 18 s on 16 vCPUs (AMD EPYC)."]}}